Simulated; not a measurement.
{"material": "amorphous Co₇₃Ta₁₂Si₉P₆", "nominal_atomic_percent": {"Co": 73.0, "P": 6.0, "Si": 9.0, "Ta": 12.0}, "how_its_cells_were_made": "The learned potential PET-OMat-S 1.0 cooled 4 melts of about 100 atoms (starting temperature 2100 to 2300 K) at 23 to 72 K/ps, with its pressure corrected to DFT's, to 45% of their starting temperature, and then to 300 K in a few ps. VASP, in r²SCAN at one k-point, with collinear spin from a ferromagnetic start, then relaxed each glass's atoms and volume at 0 K. So fast a quench leaves more disorder than a real glass has, and the composition may really crystallise or unmix.", "cell": "Number 1 of 4. One cell's values scatter about the glass's.", "atoms_in_the_cell": {"Co": 72, "P": 6, "Si": 9, "Ta": 12}, "structure": {"method": "A learned potential's quench, relaxed in r²SCAN by VASP.", "cubic_cell_side_angstrom": 10.51, "positions_angstrom": {"Co": [[5.04, 6.89, 5.72], [2.37, 1.91, 6.67], [10.05, 5.94, 5.67], [0.81, 9.06, 9.07], [0.26, 7.76, 7.08], [10.51, 2.01, 2.25], [5.86, 5.56, 4.12], [6.4, 7.11, 7.64], [2.3, 7.16, 8.82], [8.4, 8.51, 3.34], [3.78, 4.74, 5.51], [0.07, 1.75, 6.4], [0.72, 5.59, 7.87], [7.38, 2.25, 5.95], [6.13, 9.31, 8.88], [4.66, 7.34, 9.56], [3.13, 6.01, 1.05], [9.71, 5.83, 0.86], [2.12, 9.13, 3.87], [5.37, 1.16, 9.21], [9.94, 3.04, 0.12], [4.6, 5.66, 7.64], [2.72, 8.56, 1.17], [1.09, 0.79, 8.52], [5.61, 3.35, 4.55], [6.0, 8.09, 3.74], [6.03, 0.42, 0.96], [6.6, 2.86, 0.06], [8.88, 9.57, 9.32], [1.25, 4.1, 6.22], [9.67, 6.34, 3.37], [9.52, 4.76, 9.22], [9.2, 0.14, 2.93], [5.15, 7.49, 1.43], [7.12, 4.89, 8.73], [0.5, 0.36, 4.49], [3.67, 0.68, 0.6], [1.38, 2.65, 4.37], [4.16, 8.98, 5.23], [9.26, 1.63, 8.45], [6.87, 10.41, 3.23], [4.5, 0.04, 7.14], [3.39, 4.06, 3.01], [8.94, 3.9, 2.27], [8.32, 8.54, 7.36], [8.09, 1.69, 1.59], [4.19, 8.2, 7.47], [10.02, 8.73, 4.96], [6.31, 9.07, 6.21], [3.19, 0.57, 4.84], [5.67, 5.33, 0.19], [0.72, 3.11, 8.44], [7.93, 4.38, 4.44], [5.02, 3.62, 8.94], [3.26, 9.73, 9.07], [1.6, 2.25, 0.15], [0.72, 9.85, 2.25], [6.45, 4.73, 6.43], [9.36, 2.12, 4.41], [8.28, 10.48, 5.28], [9.89, 7.27, 9.28], [6.45, 3.82, 2.26], [5.7, 0.59, 5.06], [1.53, 4.74, 10.0], [7.25, 0.37, 7.46], [9.92, 10.15, 7.07], [2.83, 4.11, 7.85], [2.59, 6.59, 6.42], [1.65, 5.37, 4.26], [4.92, 1.75, 2.78], [1.11, 7.27, 2.47], [9.94, 0.61, 0.31]], "P": [[4.77, 9.3, 0.17], [4.91, 5.36, 2.19], [3.67, 5.27, 9.58], [1.22, 7.39, 4.88], [7.87, 4.64, 0.36], [3.56, 2.64, 4.62]], "Si": [[3.17, 1.77, 8.91], [7.64, 0.8, 9.94], [7.11, 2.65, 8.25], [1.1, 6.86, 0.25], [10.21, 4.18, 4.2], [7.23, 2.11, 3.64], [6.95, 8.89, 1.55], [1.6, 10.44, 0.2], [8.7, 6.26, 7.61]], "Ta": [[1.13, 4.38, 1.94], [3.53, 6.95, 3.58], [1.95, 9.58, 6.64], [4.89, 2.51, 6.82], [7.47, 7.21, 9.91], [9.6, 8.44, 1.1], [7.43, 6.33, 2.29], [2.33, 1.35, 2.51], [3.92, 3.21, 0.68], [7.71, 6.92, 5.25], [9.15, 3.82, 6.8], [4.42, 9.74, 2.78]]}}, "density": {"method": "The volume that VASP's r²SCAN gave after the learned potential's quench.", "known_error": "Against 31 measured amorphous metals it was 3% high on average, and its root-mean-square error in a change was 9%.", "g_per_cm3": 9.8}}